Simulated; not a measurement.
{"formula": "C4H8Cl2N8Zn", "space_group": "P-1", "property": "Bader charges", "method": {"name": "r²SCAN+rVV10, with Bader's analysis of the density", "program": "our DFT code", "known_error": "In our tests on over 100 crystals, our DFT code's and VASP's mean charges of an element differed by 0.01 e in the median, and by about 0.3 e at most, in perchlorates, where our DFT code's match a calculation with all the electrons."}, "notes": ["Sites are numbered by element in the order of the structure's list, and are given only where an element's atoms differ by 0.05 e or more.", "A Bader charge is not an oxidation state: in a salt it's usually smaller, and in an alloy it also counts how the atoms share the space.", "Our own script averages the atoms' charges, and gives any maximum of the density on a bond between two like atoms of a non-metal or metalloid to those atoms.", "The remaining notes are on the crystal's structure and ground state.", "In a crystal of molecules, the gap in r²SCAN+rVV10 was typically 35 to 45% narrower than by G₀W₀ in our tests."], "structure": {"cell": {"a": 5.052, "b": 8.684, "c": 12.185, "alpha": 88.68, "beta": 86.1, "gamma": 86.34}, "sites": [["Zn", "2i", 0.0278, 0.2578, 0.266], ["C", "2i", 0.198, 0.7715, 0.0469], ["C", "2i", 0.3095, 0.028, 0.7018], ["C", "2i", 0.3882, 0.8026, 0.3671], ["C", "2i", 0.4841, 0.1756, 0.0898], ["N", "2i", 0.0358, 0.1824, 0.9049], ["N", "2i", 0.1929, 0.9158, 0.7076], ["N", "2i", 0.264, 0.901, 0.4383], ["N", "2i", 0.2936, 0.1998, 0.1482], ["N", "2i", 0.306, 0.8664, 0.9699], ["N", "2i", 0.3132, 0.635, 0.0751], ["N", "2i", 0.317, 0.6581, 0.3652], ["N", "2i", 0.4155, 0.1572, 0.706], ["H", "2i", 0.1256, 0.8619, 0.4946], ["H", "2i", 0.1197, 0.2424, 0.8409], ["H", "2i", 0.1231, 0.0788, 0.9277], ["H", "2i", 0.1779, 0.6202, 0.4211], ["H", "2i", 0.2206, 0.5697, 0.1341], ["H", "2i", 0.2955, 0.0152, 0.4335], ["H", "2i", 0.4446, 0.5793, 0.3262], ["H", "2i", 0.4913, 0.3895, 0.9432], ["Cl", "2i", 0.2044, 0.2932, 0.4291], ["Cl", "2i", 0.1969, 0.5265, 0.7901]], "relaxed_in": "r²SCAN+rVV10", "starting_structure": "a calculated one from the Open Quantum Materials Database"}, "values": {"mean_charges_e": {"Zn": 1.28, "C": 1.82, "N": -1.38, "H": 0.48, "Cl": -0.7}, "charges_of_unlike_sites_e": {"N1": -1.32, "N2": -1.46, "N3": -1.31, "N4": -1.46, "N5": -1.43, "N6": -1.29, "N7": -1.29, "N8": -1.44}, "mean_basin_volumes_Å3": {"Zn": 11.7, "C": 5.6, "N": 17.3, "H": 3.1, "Cl": 33.2}}, "ground_state": {"method": "r²SCAN+rVV10", "program": "our DFT code", "energy_above_hull_meV_per_atom": 101, "magnetic_order": "none"}, "run_times": {"this_property": ["Our DFT code, r²SCAN+rVV10 single point with Bader charges (46 atoms, 84 k-points): 32 s on 16 vCPUs (Intel Xeon)."]}}